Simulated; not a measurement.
{"formula": "C", "crystal": "diamond", "space_group": "Fd-3m", "property": "how much a point defect lowers the lattice thermal conductivity", "of": {"defect": "Y on C's site", "site": "8a (0.125, 0.125, 0.125)", "charge": 0, "unpaired_electrons": 1, "guest's_distance_from_that_site_in_r²SCAN_Å": 0.27, "masses_amu": {"Y": 88.9, "C": 12.0}, "1e20_per_cm3_as_percent_of_the_atoms": 0.056}, "series": ["Defects on C's site in diamond, at a charge of 0, as scatterers of heat", "Y on C's site in diamond, at each charge, as a scatterer of heat", "Y on C's site in different crystals, at a charge of 0, as a scatterer of heat"], "method": {"programs": "VASP 6.6.1 for the forces, phono3py 4.13 for three-phonon scattering and the Boltzmann equation, FourPhonon 1.3 for four-phonon scattering, and our own scripts for the sum over the three lowest branches, isotope scattering (by Tamura's formula), relaxations, force constants and T-matrix", "steps": ["The defect's spin and starting structure were taken from a separate search of ours in VASP, among several structures. By that search's energies in r²SCAN, set against HSE06's band edges, this is its stable charge for Fermi levels from 1.16 to 2.48 eV above the valence-band top, in a gap of 5.3 eV.", "It was relaxed in r²SCAN in supercells of 64 and 216 sites, and from r²SCAN's structure in HSE06 and in PBEsol in 64, each at that method's own lattice constants, with its spin held. Since one k-point can distort a defect in the small supercell, r²SCAN relaxed it there with 4 symmetric ones, and the force that one alone then leaves was taken out of the other two methods' relaxations. Its distances and stretching constants are given for the large supercell in r²SCAN, and for the small one in the other two. ", "In each of those, force constants were calculated for the guest and its first neighbours, and for any far-moved or spin-bearing atoms and their neighbours, by moves of ±0.02 Å, with symmetry used for equivalent atoms. In r²SCAN's small supercell that was done for the nearest 17 atoms, out to about the second neighbours, and every method takes the outer ones' part from there. HSE06 and PBEsol take the change from the small supercell to the large one from r²SCAN. Further out, to about 7 Å, the change in the force constants comes from the defect's strain and the pure crystal's third-order constants.", "Each phonon's rate of scattering is the T-matrix's, which holds to all orders for one defect in an endless crystal (after Mingo and others, 2010). It's averaged over the defect's orientations, multiplied by the concentration, and added to the phonon's other rates. A rate that is given for a frequency is a weighted mean over the phonons within about 12% of it, each scaled to it as the fourth power (or within about 20% and as the square, for the pure crystal's). So near a sharp resonance it can be far from the rate at that very frequency. Mass and bonds interfere, so their separate parts don't add up to the whole. A resonance here is a frequency at which one scattering channel's phase shift rises through an odd multiple of π/2, where that channel scatters as strongly as it can. It may be sharp or very broad, and is counted only if the shift goes on by at least 0.1π before it falls back. The shifts are found with the crystal's spectrum smoothed over about 0.2% of its highest frequency, so a resonance that needs a sharper feature of that spectrum, such as a flat band's edge, isn't counted. In 200 tests on coarser grids of frequencies and wavevectors, 96% gave the same result within 3%. In the others the lowest resonance moved by up to 60%, or was found on only one grid.", "The pure crystal was relaxed in each method, at 0 K and with no thermal expansion. HSE06's was relaxed in r²SCAN with the hybrid's change in the forces and stress added, as found in a supercell of 64 atoms.", "Its harmonic force constants come from moving each atom by ±0.02 Å, in r²SCAN in a supercell of 216 atoms. HSE06's and PBEsol's are those, plus the method's own difference from r²SCAN in 64 atoms. Each supercell has one k-point, away from Γ, and a cutoff of 420 eV.", "Its third- and fourth-order constants were fitted to the forces in small, randomly shaken supercells, in r²SCAN and in PBEsol. HSE06 has no fit of its own. It takes r²SCAN's, with the third order multiplied by 1.06, the ratio of the two methods' cubic forces in one shaken supercell.", "The conductivity is the lattice's alone, with three-phonon, four-phonon and natural isotope scattering, and is a mean over directions unless one is named. Relaxation times were summed over a mesh of 29,791 wavevectors, except in the three lowest branches, which our own script summed over 6,000 distinct ones that crowd towards Γ. There the three- and four-phonon rates are interpolated, with the three-phonon ones near Γ calculated on meshes two and four times as fine. For longer waves than were calculated, both are taken to fall as the square of the frequency. What the full solution of the Boltzmann equation adds to the relaxation times' result was taken from a mesh of 9,261 wavevectors, and the tunnelling between branches was added."], "known_error": "This method missed our pass mark against measurements at 300 K. For 11 impurities that give few free carriers, r²SCAN's added thermal resistivity is typically off by a factor of 1.6, either way, where the mark was 1.5. The worst three are off by 2.5 to 3, and the conductivity itself typically by 22%. Of 21 pairs of their samples that differ clearly, 15 are in the right order. A twelfth impurity gave no result. The change in the force constants is cut off beyond the nearest atoms, in every method alike. Against r²SCAN's own forces for a frozen sound wave, on ten dopants, that put the bonds' part of the scattering off by about 10% in the middle of the acoustic band, and by a typical factor of 1.5 (2.7 at worst) at the lowest frequencies tested, either way. Against published calculations of 12 defects, r²SCAN's added resistivity is within 40% for nine. For three shallow dopants it's about two to four times smaller than theirs, which we haven't explained."}, "results": {"r²SCAN": {"mean_conductivity_at_300_K_W_per_m_K": {"pure": 2250, "1e17 per cm³": 2220, "1e18 per cm³": 2030, "1e19 per cm³": 1240, "1e20 per cm³": 334, "1e21 per cm³": 71.3}, "defects_per_cm3_that_lower_it_by": {"a tenth": 9.9e+17, "half": 1.3e+19}, "with_1e20_defects_per_cm3": {"fall_at_300_K_percent": 85, "added_thermal_resistivity_at_300_K_m_K_per_kW": 2.6, "conductivity_at_300_K_with_part_of_the_scattering_W_per_m_K": {"the change of mass alone": 541, "the change of the bonds alone": 362}, "other_conductivities_W_per_m_K": {"at 200 K": {"pure": 4770, "with_defects": 370}, "at 400 K": {"pure": 1540, "with_defects": 339}, "at 600 K": {"pure": 964, "with_defects": 326}, "with boundaries that limit free paths to 20 nm, at 300 K": {"pure": 77.9, "with_defects": 58.2}, "with boundaries that limit free paths to 100 nm, at 300 K": {"pure": 314, "with_defects": 142}, "with boundaries that limit free paths to 1000 nm, at 300 K": {"pure": 1220, "with_defects": 237}}, "below_which_half_of_the_heat_is_carried_by_relaxation_times_at_300_K": {"frequency_THz": {"pure": 14}, "free_path_nm": {"pure": 500}}, "mean_scattering_rates_of_phonons_at_300_K_per_ns": {"4 THz": {"by_the_defects": 660, "by_their_mass_alone": 2.7, "by_their_bonds_alone": 87, "in_the_pure_crystal": 4.3}, "6 THz": {"by_the_defects": 430, "by_their_mass_alone": 29, "by_their_bonds_alone": 200, "in_the_pure_crystal": 8.7}, "8 THz": {"by_the_defects": 56, "by_their_mass_alone": 410, "by_their_bonds_alone": 230, "in_the_pure_crystal": 13}, "12 THz": {"by_the_defects": 100, "by_their_mass_alone": 160, "by_their_bonds_alone": 210, "in_the_pure_crystal": 19}, "16 THz": {"by_the_defects": 180, "by_their_mass_alone": 67, "by_their_bonds_alone": 180, "in_the_pure_crystal": 21}, "24 THz": {"by_the_defects": 150, "by_their_mass_alone": 76, "by_their_bonds_alone": 140, "in_the_pure_crystal": 40}}}, "lowest_resonance": {"frequency_THz": 2.1}, "the_guest's_neighbours": [{"to": "2 C", "distance_Å": 1.94, "stretching_constant_eV_per_Å2": 25.1}, {"to": "2 C", "distance_Å": 2.03, "stretching_constant_eV_per_Å2": 24.4}], "C's_neighbours_in_the_pure_crystal": [{"to": "4 C", "distance_Å": 1.54, "stretching_constant_eV_per_Å2": 13.8}], "principal_stiffnesses_against_moving_that_atom_alone_eV_per_Å2": {"Y": [19.4, 34.3, 50.3], "C in the pure crystal": [46.2, 46.2, 46.2]}}, "HSE06": {"mean_conductivity_at_300_K_W_per_m_K": {"pure": 2510, "1e17 per cm³": 2470, "1e18 per cm³": 2240, "1e19 per cm³": 1360, "1e20 per cm³": 361, "1e21 per cm³": 69.5}, "defects_per_cm3_that_lower_it_by": {"a tenth": 8.9e+17, "half": 1.2e+19}, "with_1e20_defects_per_cm3": {"fall_at_300_K_percent": 86, "added_thermal_resistivity_at_300_K_m_K_per_kW": 2.4, "conductivity_at_300_K_with_part_of_the_scattering_W_per_m_K": {"the change of mass alone": 584, "the change of the bonds alone": 375}, "other_conductivities_W_per_m_K": {"at 200 K": {"pure": 5440, "with_defects": 373}, "at 400 K": {"pure": 1700, "with_defects": 370}, "at 600 K": {"pure": 1060, "with_defects": 357}, "with boundaries that limit free paths to 20 nm, at 300 K": {"pure": 79.3, "with_defects": 59.7}, "with boundaries that limit free paths to 100 nm, at 300 K": {"pure": 323, "with_defects": 148}, "with boundaries that limit free paths to 1000 nm, at 300 K": {"pure": 1300, "with_defects": 250}}, "below_which_half_of_the_heat_is_carried_by_relaxation_times_at_300_K": {"frequency_THz": {"pure": 14}, "free_path_nm": {"pure": 580}}, "mean_scattering_rates_of_phonons_at_300_K_per_ns": {"4 THz": {"by_the_defects": 130, "by_their_mass_alone": 2.5, "by_their_bonds_alone": 34, "in_the_pure_crystal": 3.3}, "6 THz": {"by_the_defects": 440, "by_their_mass_alone": 26, "by_their_bonds_alone": 52, "in_the_pure_crystal": 6.9}, "8 THz": {"by_the_defects": 60, "by_their_mass_alone": 350, "by_their_bonds_alone": 350, "in_the_pure_crystal": 11}, "12 THz": {"by_the_defects": 99, "by_their_mass_alone": 170, "by_their_bonds_alone": 210, "in_the_pure_crystal": 17}, "16 THz": {"by_the_defects": 180, "by_their_mass_alone": 69, "by_their_bonds_alone": 180, "in_the_pure_crystal": 19}, "24 THz": {"by_the_defects": 150, "by_their_mass_alone": 75, "by_their_bonds_alone": 140, "in_the_pure_crystal": 38}}}, "lowest_resonance": {"frequency_THz": 1.5}, "the_guest's_neighbours": [{"to": "1 C", "distance_Å": 1.92, "stretching_constant_eV_per_Å2": 24.8}, {"to": "1 C", "distance_Å": 1.92, "stretching_constant_eV_per_Å2": 28.5}, {"to": "2 C", "distance_Å": 2.02, "stretching_constant_eV_per_Å2": 24.9}], "C's_neighbours_in_the_pure_crystal": [{"to": "4 C", "distance_Å": 1.53, "stretching_constant_eV_per_Å2": 15.6}], "principal_stiffnesses_against_moving_that_atom_alone_eV_per_Å2": {"Y": [18.2, 35.8, 52.4], "C in the pure crystal": [48.9, 48.9, 48.9]}}, "PBEsol": {"no_result": "Relaxed in PBEsol with one k-point, it left r²SCAN's structure, so it was relaxed again with 4 symmetric ones. Its force constants, which have one k-point, then leave a distortion unstable, along which it gains under 1 meV with the symmetric ones. So that is probably the single k-point's doing, and no harmonic scattering rates can be given."}}, "agreement": "At 300 K, 1e20 of these defects per cm³ lower the mean conductivity by 85% in r²SCAN and 86% in HSE06. So the methods agree closely on the added resistivity, whose largest value is 1.08 times the smallest. Beside that of the C that it replaces, the guest's mean stiffness is 25% lower in r²SCAN and 27% lower in HSE06. In r²SCAN and HSE06 the change of the bonds alone scatters more than that of mass. The lowest resonance is at 2.1 THz in r²SCAN and 1.5 THz in HSE06.", "structure": {"host": {"cell_in_Å": {"r²SCAN": {"a": 3.561}, "HSE06": {"a": 3.543}, "PBEsol": {"a": 3.555}}, "sites_in_r²SCAN": [["C", "8a", 0.125, 0.125, 0.125]], "origin_choice": 2, "starting_structure": "a measured one from the Crystallography Open Database"}, "the_guest's_place_in_r²SCAN_as_fractions_of_the_cell": [0.049, 0.119, 0.118], "nearby_atoms_in_r²SCAN_in_Å_from_the_guest_with_x_along_a_and_y_in_the_plane_of_a_and_b": [["Y", 0.0, 0.0, 0.0], ["C", -0.91, -1.21, -1.21], ["C", -0.86, 1.23, 1.24], ["C", 1.37, -1.02, 1.09], ["C", 1.37, 1.09, -1.02], ["C", -1.57, -1.83, -0.03], ["C", -1.57, -0.03, -1.83], ["C", -1.56, 1.87, 0.07], ["C", -1.56, 0.07, 1.87], ["C", 0.31, 1.83, -1.78], ["C", 0.31, -1.78, 1.83], ["C", 0.25, -1.84, -1.84], ["C", 0.26, 1.89, 1.89], ["C", -2.41, -0.86, 0.9], ["C", -2.41, 0.9, -0.85], ["C", 2.09, 0.04, -1.78], ["C", 2.09, -1.79, 0.04]]}, "notes": {"on all the methods": ["These values are for this defect alone, spread at random, with no clusters or precipitates. The higher concentrations may be far more than the crystal can dissolve.", "Scattering by the defect's spin, or by its hopping between equivalent distortions, is left out.", "Spin–orbit coupling is left out.", "In r²SCAN, the added resistivity at 1e20 per cm³ changes by 0.61% without the finest mesh of wavevectors, by relaxation times, and by 1.6% if the second neighbours' own force constants come from the strain alone.", "In the small supercell, one k-point leaves a force of up to 1.29 eV/Å in r²SCAN on the structure that was relaxed with several. So the defect feels its periodic images strongly there, and the other methods' differences from r²SCAN are less sure.", "The pure crystal's own force constants and scattering rates were calculated once beforehand, in 65 core-hours, which the runs below leave out."], "on r²SCAN": ["One distortion of the atoms around the defect is nearly unstable, with 3.7% of its stiffness in the pure crystal. Small errors in the force constants then matter much, so these values are rough."], "on HSE06": ["The guest is held so loosely that it would move by 0.17 Å (root mean square) along its softest direction at 300 K, against 0.03 Å in the pure crystal. Harmonic force constants describe that poorly, so these values are rough."]}, "run_times": ["r²SCAN relaxation in VASP, 2 runs (64 to 216 atoms): 517 to 1,149 s each on 32 vCPUs (AMD EPYC).", "r²SCAN relaxation in VASP (64 atoms): 65 s on 16 vCPUs (AMD EPYC).", "r²SCAN force constants in VASP (64 atoms): 2,571 s on 16 vCPUs (AMD EPYC).", "the change in the force constants, and the supercell's stability, 7 runs: 1 to 2 s each on 4 vCPUs (AMD EPYC, Intel Xeon).", "r²SCAN force constants in VASP, 8 runs (216 atoms): 862 to 1,219 s each on 32 vCPUs (AMD EPYC, Intel Xeon).", "the T-matrix, and the Boltzmann equation in phono3py, 2 runs: 291 to 303 s each on 16 vCPUs (Intel Xeon).", "the scattering's phase shifts, for any resonances, 2 runs: 99 to 122 s each on 16 vCPUs (AMD EPYC, Intel Xeon).", "HSE06 relaxation in VASP (64 atoms): 428 s on 16 vCPUs (AMD EPYC).", "HSE06 single point, with the orbitals' phases, in VASP (64 atoms): 222 s on 16 vCPUs (AMD EPYC).", "HSE06 force constants in VASP, 2 runs (64 atoms): 994 to 4,358 s each on 16 vCPUs (AMD EPYC).", "PBEsol relaxation in VASP, 5 runs (64 atoms): 27 to 262 s each on 16 vCPUs (AMD EPYC, Intel Xeon).", "PBEsol force constants in VASP, 4 runs (64 atoms): 234 to 913 s each on 16 vCPUs (AMD EPYC, Intel Xeon).", "PBEsol relaxation in VASP, 3 runs (64 atoms): 131 to 347 s each on 32 vCPUs (AMD EPYC, Intel Xeon)."]}